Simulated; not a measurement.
{"formula": "YCo2Ga2", "space_group": "P4/nmm", "property": "magnetocrystalline anisotropy and orbital moments", "method": {"name": "r²SCAN with spin–orbit coupling, by second variation with a local stand-in for r²SCAN's exchange–correlation kernel in the spins' response", "program": "dft", "known_error": "On 20 ferromagnetic metals in our tests, given their measured structures and orders, it had the measured easy direction for 15 and the anisotropy constant within a factor of two for 10, but another order can reverse its sign."}, "notes": ["Orbital moments are means over a site's atoms, within atomic spheres, in second variation, and positive where parallel to the atom's spin.", "The finest k-mesh has 8,748 points, with 96 empty bands and a smearing of 0.1 eV.", "The anisotropy is for 0 K, and includes the dipolar energy. We haven't tested the orbital moments against measurements.", "The remaining notes are on the crystal's structure and ground state.", "r²SCAN puts the magnetic metals Cr, Fe and Co too low in energy beside many of their compounds, so one that has been made can seem unstable, most of all where that element is among its competing phases.", "r²SCAN can give a metal moments that are too large, or that the real one lacks, and can choose the wrong order."], "caution": "Some of these results are doubtful; see the notes after them.", "values": {"anisotropy_constant_MJ_per_m3": -0.15, "anisotropy_energy_meV_per_magnetic_atom": -0.077, "easy_plane_at_right_angles_to": "c", "direction_is_clear_of_the_k_point_error": true, "orbital_moments_μB": {"spins along c": {"Co1": 0.058}, "spins along a": {"Co1": 0.067}}}, "structure": {"origin_choice": 2, "cell": {"a": 4.115, "c": 9.441}, "sites": [["Y", "2c", 0.25, 0.25, 0.2389], ["Co", "2a", 0.75, 0.25, 0], ["Co", "2c", 0.25, 0.25, 0.6267], ["Ga", "2b", 0.75, 0.25, 0.5], ["Ga", "2c", 0.25, 0.25, 0.8746]], "relaxed_in": "r²SCAN", "starting_structure": "a calculated one from the Alexandria database"}, "ground_state": {"method": "r²SCAN", "program": "dft", "energy_above_hull_meV_per_atom": 146, "magnetic_order": "antiferromagnetic"}, "notes_on_the_results": {"notes": ["In the calculated order, spins are opposed in all of the Co1–Co1 pairs at 2.91 Å and in none at 4.12 Å. An element's sites are numbered as they come in the structure. The real crystal's pattern can be another.", "Spin–orbit coupling is added to the collinear state by second variation. In r²SCAN the spin moments within atomic spheres are Co1 ±1.14 μB.", "The spins lie in the plane at right angles to c. Along c they cost 0.077 meV per magnetic atom more, so K = −0.154 MJ/m³, to within about 0.034 from the k-points and their smearing.", "In meV per magnetic atom, the energy along a less that along c is made of −0.084 from spin–orbit coupling in second variation and +0.007 from the dipolar fields of every atom's moment (without a sample's shape). Half the change in each element's spin–orbit energy is Y +0.016, Co −0.100, Ga +0.004. That splits what two elements cause together equally between them, and would add up to the first part if second order were exact.", "The DFT code's own check of how the spins respond is poor here, so second variation may be far off a self-consistent result.", "The remaining notes are on the crystal's structure and ground state.", "Another structure of this formula, one from OQMD in space group I4/mmm, lies 52 meV per atom below the crystal."]}, "run_times": {"this_property": ["r²SCAN single point with force-theorem magnetic anisotropy, 3 runs (10 atoms, 324 k-points, spin-polarised): from 63 s to 19 min (8,748-point k-mesh for the non-self-consistent bands) on 16 vCPUs, summing to 22 min.", "pymatgen, Ewald sums of magnetic dipoles: 1 s on 4 vCPUs (AMD EPYC).", "Together these used 5.8 vCPU-hours."]}}